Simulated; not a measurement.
{"material": "amorphous SiO₂/largely crystalline HfO₂ with an oxide layer of Rb", "family": "dipole layers between amorphous silica and largely crystalline hafnia", "design": {"dopant": "Rb", "codopant": null, "share": 50}, "added_cations_1e14_per_cm2": {"Rb": 7.26}, "method": "Learned potentials made this structure. NEP89 quenched the two films, and PET-MAD relaxed them, and then, with every mass set to 25 u, melted the middle of the stack at 5000 K, held it at 3200 K for 4.5 ps, cooled it to 1400 K in 9 ps and then to 100 K, and relaxed it. r²SCAN at 500 eV (PAW, Γ point, dipole correction) then relaxed it for up to 12 steps, towards 0.12 eV/Å. Atoms tagged 0 stayed where the potentials put them, and those tagged 2 moved as one body. The undoped stacks' and crystalline oxides' values were calculated beforehand in the DFT code, with the same PAW files. A threshold shift is the vacuum step of a blank, which is the same stack with a layer of HfO₂, less this stack's.", "check_against_measurements": "This method missed its check: for six elements, differences between mean shifts were 0.32 V off, where 0.25 was allowed and predicting no change gives 0.44. That supports a large change's direction, and not its size. The other quantities are unchecked. No measured shift was compared for Rb.", "limits": "There is no silicon channel, gate metal or fixed charge, and the layer was put at the interface by hand. The potentials have no explicit long-range electrostatics. PET-MAD's energies favour large dipoles more than r²SCAN's do, so it probably exaggerates differences between layers. The slab's free faces can set its gap. The melt's height is fixed by an assumed volume for each oxide, which the added thickness mostly repeats.", "note": "This is one small glass. Its step scatters from glass to glass by 0.6 to 1.2 V, depending on the layer, so only the mean of many is a prediction. A state's shares are as the DFT code divides it among the atoms, and another division would give other shares.", "zero_of_the_shifts": "The blank only adds HfO₂ to HfO₂, which should shift nothing, yet its vacuum step lies 0.26 ± 0.05 V from that of the stack with no layer, for an unknown cause. So the zero of these shifts is unsure by about that much, and those from the blank were mostly more negative than the measured ones.", "threshold_shift_of_all_cells_V": {"mean": -2.166, "standard_error": 0.126, "cells": 112, "mean_from_the_stack_with_no_layer": -1.906}, "r2SCAN": {"vacuum_step_hafnia_less_silica_eV": 1.862, "slab_gap_eV": 2.081, "highest_filled_state_shares": {"Si": 0.0, "O": 0.95, "Hf": 0.05, "Rb": 0.0}, "lowest_empty_state_shares": {"Si": 0.28, "O": 0.67, "Hf": 0.0, "Rb": 0.05}, "threshold_shift_V": -4.264, "largest_force_left_eV_per_angstrom": 0.087, "dopants": {"Rb": {"effective_coordination_number": 4.78, "oxygen_bond_angstrom": 2.858, "share_of_its_oxygens_on_Si": 0.59, "share_of_its_oxygens_on_Hf": 0.45}}, "Si_O_Si_bridges": 46, "oxygens_on_one_Si": 4, "O_O_bonds": 0}, "structure_from_the_learned_potentials": {"cell_angstrom": [10.5, 10.5, 29.0], "elements": "Si O O O O O Si Si Si O O Si O O O O Si O Si O O Si Si O O O Si O O Si O O Si Si O Si O Si O O Si Si Si O O O O O Si O O O O O O O O O Si O O O Si O Si O Si O O O Si O Hf Hf Hf O O O O O O O O O O O O Hf Hf Hf O O Hf Hf Hf O Hf Hf O Hf Hf O O O O O Hf O O O Hf Hf O Hf O O O Hf O Hf O O O O O O O O Hf O O O O O O Hf Hf Hf O Hf O O O O O O Rb Rb Rb Rb Rb Rb O Rb Rb O", "tags": "111000101110100101011000000101000111100011001001010100101011011010010101222211222112211111121122212121211122111121112212211112222212212122211122111111111111", "positions_angstrom": [[10.005, 6.669, 10.727], [9.149, 5.63, 9.765], [4.176, 0.104, 9.895], [1.648, 9.165, 5.482], [3.771, 7.743, 5.104], [7.476, 1.032, 5.745], [2.569, 1.679, 12.993], [8.667, 5.42, 8.158], [6.917, 4.976, 11.605], [2.176, 1.619, 11.337], [6.8, 3.952, 10.27], [5.131, 8.196, 5.891], [10.245, 9.493, 12.371], [7.151, 5.95, 8.038], [3.136, 3.356, 7.047], [6.749, 6.544, 11.113], [9.757, 3.975, 6.136], [9.485, 7.007, 12.252], [4.71, 3.02, 7.02], [4.721, 2.672, 11.114], [1.97, 4.438, 9.133], [0.182, 9.459, 6.098], [2.316, 7.725, 5.8], [6.136, 0.165, 7.767], [9.752, 8.157, 5.761], [8.655, 4.036, 7.324], [6.038, 0.501, 6.208], [1.992, 9.513, 10.922], [9.465, 2.635, 5.331], [2.368, 5.599, 10.192], [4.958, 1.707, 6.081], [1.26, 6.576, 5.381], [10.224, 6.617, 5.946], [3.085, 0.228, 11.103], [3.478, 3.058, 13.277], [5.864, 2.673, 9.968], [6.531, 0.19, 16.279], [5.891, 5.716, 7.049], [1.317, 1.88, 8.349], [0.708, 3.971, 6.853], [5.764, 10.413, 9.356], [4.229, 3.865, 12.085], [0.189, 0.71, 8.508], [9.818, 6.382, 7.517], [7.718, 8.887, 11.983], [0.458, 9.828, 7.674], [9.933, 0.17, 5.382], [6.549, 1.189, 10.084], [9.016, 1.282, 6.098], [1.471, 1.565, 14.084], [6.062, 6.858, 5.875], [10.389, 0.322, 10.042], [9.345, 1.273, 7.719], [4.539, 5.926, 7.941], [3.184, 6.949, 9.722], [2.402, 7.455, 7.411], [10.298, 8.153, 10.091], [9.585, 5.311, 5.208], [0.358, 9.476, 10.86], [3.209, 4.902, 11.384], [4.741, 8.423, 7.462], [5.171, 8.359, 12.377], [9.01, 8.486, 12.881], [5.104, 2.772, 8.564], [6.359, 8.132, 11.383], [5.697, 9.625, 5.385], [1.774, 3.389, 7.918], [0.984, 6.001, 10.942], [5.662, 4.224, 6.45], [5.52, 4.711, 12.534], [3.788, 7.325, 8.217], [6.211, 8.965, 9.92], [4.457, 4.533, 23.456], [7.957, 9.785, 23.474], [6.207, 1.868, 22.359], [7.957, 0.753, 22.082], [9.728, 7.354, 20.256], [8.461, 5.517, 17.281], [6.208, 8.491, 23.843], [4.458, 3.28, 21.871], [7.961, 8.535, 21.889], [7.698, 10.204, 18.546], [0.704, 7.669, 18.028], [6.205, 5.68, 23.889], [6.204, 0.434, 23.895], [1.312, 5.132, 18.458], [6.517, 7.732, 16.491], [2.579, 6.737, 17.801], [4.32, 8.414, 19.731], [9.872, 6.171, 18.517], [5.026, 10.214, 19.134], [4.457, 0.752, 22.074], [7.871, 9.293, 16.551], [0.802, 3.457, 19.661], [4.456, 9.787, 23.471], [0.956, 0.754, 22.075], [0.957, 4.534, 23.461], [7.853, 3.402, 19.75], [4.459, 8.532, 21.888], [6.177, 1.13, 18.214], [7.955, 4.532, 23.46], [0.405, 2.551, 17.947], [2.707, 0.437, 23.892], [1.24, 0.102, 18.356], [4.317, 1.702, 17.637], [4.592, 6.71, 18.362], [2.708, 7.123, 22.368], [9.703, 3.241, 23.835], [7.984, 2.273, 18.054], [2.697, 6.604, 15.921], [6.647, 6.547, 18.186], [1.185, 8.87, 19.7], [9.71, 8.493, 23.845], [8.25, 8.823, 19.898], [8.408, 7.818, 18.171], [9.908, 9.942, 19.912], [7.958, 6.008, 22.076], [9.706, 1.871, 22.363], [2.601, 7.285, 20.221], [9.708, 7.124, 22.369], [2.709, 5.681, 23.889], [6.396, 1.986, 20.13], [6.373, 7.704, 19.992], [6.691, 4.859, 19.218], [2.469, 2.23, 20.073], [2.708, 3.241, 23.827], [0.952, 3.281, 21.877], [9.708, 0.436, 23.896], [2.707, 1.87, 22.358], [7.956, 3.281, 21.874], [3.018, 8.764, 18.123], [9.707, 5.681, 23.889], [0.958, 6.006, 22.075], [2.799, 9.885, 20.412], [0.957, 8.531, 21.887], [9.776, 0.91, 18.414], [0.957, 9.788, 23.47], [6.208, 7.123, 22.368], [6.206, 3.239, 23.828], [3.076, 0.728, 18.931], [9.705, 2.111, 20.221], [9.594, 4.636, 19.809], [4.458, 6.006, 22.071], [2.707, 8.493, 23.842], [3.592, 0.337, 12.696], [8.72, 8.597, 14.451], [6.317, 0.479, 13.316], [1.047, 9.486, 15.629], [4.378, 9.057, 15.744], [9.228, 3.078, 15.761], [2.602, 3.435, 16.202], [9.997, 2.924, 11.42], [9.444, 0.072, 16.612], [2.874, 7.226, 13.141], [7.348, 6.013, 14.665], [8.133, 4.532, 12.482]]}, "structure_after_r2SCAN": {"cell_angstrom": [10.5, 10.5, 29.0], "elements": "Si O O O O O Si Si Si O O Si O O O O Si O Si O O Si Si O O O Si O O Si O O Si Si O Si O Si O O Si Si Si O O O O O Si O O O O O O O O O Si O O O Si O Si O Si O O O Si O Hf Hf Hf O O O O O O O O O O O O Hf Hf Hf O O Hf Hf Hf O Hf Hf O Hf Hf O O O O O Hf O O O Hf Hf O Hf O O O Hf O Hf O O O O O O O O Hf O O O O O O Hf Hf Hf O Hf O O O O O O Rb Rb Rb Rb Rb Rb O Rb Rb O", "tags": "111000101110100101011000000101000111100011001001010100101011011010010101222211222112211111121122212121211122111121112212211112222212212122211122111111111111", "positions_angstrom": [[10.084, 6.635, 10.684], [9.2, 5.612, 9.731], [4.345, 0.095, 9.914], [1.648, 9.165, 5.482], [3.771, 7.743, 5.104], [7.476, 1.032, 5.745], [2.588, 1.752, 12.84], [8.667, 5.42, 8.158], [6.994, 5.018, 11.513], [2.353, 1.662, 11.151], [6.812, 4.056, 10.132], [5.131, 8.196, 5.891], [10.426, 9.428, 12.292], [7.151, 5.95, 8.038], [3.136, 3.356, 7.047], [6.858, 6.603, 11.078], [9.757, 3.975, 6.136], [9.542, 6.978, 12.178], [4.71, 3.02, 7.02], [4.905, 2.65, 11.131], [1.975, 4.452, 9.099], [0.182, 9.459, 6.098], [2.316, 7.725, 5.8], [6.136, 0.165, 7.767], [9.752, 8.157, 5.761], [8.655, 4.036, 7.324], [6.038, 0.501, 6.208], [2.101, 9.534, 10.753], [9.465, 2.635, 5.331], [2.417, 5.574, 10.18], [4.958, 1.707, 6.081], [1.26, 6.576, 5.381], [10.224, 6.617, 5.946], [3.191, 0.222, 11.054], [3.576, 3.052, 13.202], [5.963, 2.706, 9.917], [6.84, 0.238, 15.927], [5.891, 5.716, 7.049], [1.317, 1.88, 8.349], [0.708, 3.971, 6.853], [5.906, 10.438, 9.367], [4.356, 3.864, 12.043], [0.189, 0.71, 8.508], [9.818, 6.382, 7.517], [7.852, 8.926, 11.973], [0.458, 9.828, 7.674], [9.933, 0.17, 5.382], [6.707, 1.25, 10.0], [9.016, 1.282, 6.098], [1.314, 1.792, 13.72], [6.062, 6.858, 5.875], [10.414, 0.289, 10.028], [9.345, 1.273, 7.719], [4.539, 5.926, 7.941], [3.196, 6.951, 9.713], [2.402, 7.455, 7.411], [10.425, 8.098, 10.014], [9.585, 5.311, 5.208], [0.474, 9.433, 10.774], [3.32, 4.844, 11.286], [4.741, 8.423, 7.462], [5.244, 8.512, 12.206], [9.167, 8.473, 12.813], [5.104, 2.772, 8.564], [6.503, 8.204, 11.333], [5.697, 9.625, 5.385], [1.774, 3.389, 7.918], [1.041, 5.942, 10.943], [5.662, 4.224, 6.45], [5.613, 4.766, 12.46], [3.788, 7.325, 8.217], [6.445, 9.002, 9.846], [4.789, 4.601, 23.089], [8.29, 9.853, 23.108], [6.539, 1.936, 21.993], [8.289, 0.821, 21.715], [10.073, 7.444, 19.894], [8.887, 5.569, 16.882], [6.541, 8.559, 23.477], [4.79, 3.348, 21.505], [8.293, 8.602, 21.522], [8.0, 10.277, 18.224], [1.048, 7.726, 17.675], [6.537, 5.748, 23.522], [6.536, 0.502, 23.529], [1.665, 5.188, 18.158], [6.804, 7.776, 16.178], [2.915, 6.781, 17.529], [4.651, 8.507, 19.396], [10.212, 6.229, 18.168], [5.346, 10.286, 18.755], [4.789, 0.82, 21.707], [8.168, 9.34, 16.291], [1.128, 3.517, 19.331], [4.789, 9.855, 23.104], [1.289, 0.822, 21.708], [1.289, 4.602, 23.095], [8.2, 3.463, 19.387], [4.792, 8.6, 21.521], [6.497, 1.209, 17.876], [8.288, 4.6, 23.093], [0.744, 2.62, 17.591], [3.039, 0.505, 23.525], [1.564, 0.157, 17.974], [4.638, 1.76, 17.231], [4.92, 6.784, 18.054], [3.041, 7.191, 22.002], [10.036, 3.309, 23.468], [8.324, 2.334, 17.679], [3.034, 6.534, 15.642], [6.941, 6.626, 17.889], [1.499, 8.943, 19.361], [10.042, 8.561, 23.478], [8.594, 8.896, 19.563], [8.722, 7.867, 17.84], [10.234, 10.024, 19.544], [8.29, 6.076, 21.709], [10.038, 1.939, 21.997], [2.927, 7.359, 19.842], [10.041, 7.192, 22.003], [3.041, 5.749, 23.522], [6.725, 2.063, 19.751], [6.703, 7.78, 19.648], [7.017, 4.885, 18.774], [2.799, 2.295, 19.681], [3.04, 3.309, 23.46], [1.285, 3.349, 21.511], [10.04, 0.504, 23.529], [3.039, 1.938, 21.991], [8.289, 3.349, 21.508], [3.353, 8.826, 17.754], [10.039, 5.749, 23.523], [1.291, 6.074, 21.709], [3.122, 9.958, 20.037], [1.29, 8.599, 21.521], [10.108, 0.983, 18.062], [1.289, 9.856, 23.104], [6.54, 7.191, 22.001], [6.538, 3.307, 23.462], [3.395, 0.784, 18.549], [10.028, 2.181, 19.845], [9.917, 4.709, 19.457], [4.791, 6.074, 21.704], [3.039, 8.561, 23.475], [3.546, 0.345, 12.684], [8.986, 8.549, 14.371], [6.407, 0.702, 13.27], [1.357, 9.463, 15.419], [4.696, 9.083, 15.435], [9.631, 3.11, 15.438], [2.919, 3.575, 16.027], [10.161, 2.86, 11.533], [9.752, 0.106, 16.273], [3.068, 7.187, 13.085], [7.689, 5.943, 14.544], [8.224, 4.474, 12.307]]}, "run_times": ["melt and quench of 2 cells with the learned potential PET-MAD, 64 runs (156 atoms): 2,021 to 5,232 s each on 4 vCPUs (AMD EPYC, Intel Xeon).", "r²SCAN relaxation, 121 runs (156 atoms): 140 to 1,164 s each on 16 vCPUs (AMD EPYC, Intel Xeon).", "HSE06 single point, 4 runs (156 atoms): 389 to 1,005 s each on 16 vCPUs (AMD EPYC, Intel Xeon)."]}